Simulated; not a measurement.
{"formula": "RaMnOsO6", "space_group": "C2", "property": "orbital make-up of the electronic states", "method": {"name": "r²SCAN+U (U = 1.7 eV on Mn), with Löwdin's projections of the states", "program": "our DFT code", "known_error": "In our tests on eleven compounds of Cr to Ni, VASP's U, which acts on other orbitals than our DFT code's, gave the d states 1 to 9 points more of the valence edge, in one made the lowest empty state another band's, and moved the d states' centre up by up to 0.4 eV and the anion's p down by up to 0.6 in the five where those were compared, while another choice of orbitals often changes a share by 10 to 60% of itself."}, "notes": ["Our DFT code projects the states on free atoms' orbitals, made orthogonal by Löwdin's method, and our own script averages over energy, so counts and shares are approximate.", "A shell's centre is the mean energy of the middle 80% of its filled states, over all its element's atoms, and its marks are the means around their 10% and 90% points. Its count includes its share of the bonds, so a formally empty shell has one too.", "What a shell has below the lowest energy that is counted, as in the 2s bands of N, O and F, is left out, so its count can be short.", "Energies are from the valence-band top, and states are counted down to −12 eV. A shell may have gaps between its marks, so its centre is a mean and needn't be a level. Weight in a distant band can pull a mark far out, and the centre too.", "The U lowers the filled states of the shell that it acts on and raises the empty ones, so these figures depend on its size.", "The shares of the highest filled and the lowest empty state are means over any states that are degenerate with them. Those within 0.3 eV can differ, since a flatter band nearby can outweigh that state.", "The rest of the states lies in shells that aren't named, such as most elements' outer s, or in no orbital, as between the atoms. Most metals' empty p shells aren't projected on, so their neighbours' counts and shares take in part of that weight.", "The empty d shell of Ra is projected on for the shares, and not for the counts.", "The d shell of Ra is wide enough to take in part of the neighbours' states, so its weight in the filled states can be too high.", "These states are calculated without spin–orbit coupling, which would split Os 5d.", "The remaining notes are on the crystal's structure and ground state.", "Nearly all the compounds of Ra from which the hull is built are copies of like elements' compounds, so a missing competing phase is likelier than usual.", "The magnetic orders were compared without spin–orbit coupling, which is strong on Os, and can change which is lowest.", "r²SCAN+U can choose the wrong magnetic order, or give one to a crystal that really has none."], "caution": "The crystal's structure or ground state is in some doubt; see the notes after the results.", "values": {"filled_shells": {"Mn 3d": {"electrons_per_atom": 4.8, "centre_eV": -4.77, "lower_mark_eV": -6.9, "upper_mark_eV": -2.1}, "Os 5d": {"electrons_per_atom": 5.0, "centre_eV": -5.31, "lower_mark_eV": -7.1, "upper_mark_eV": -0.3}, "O 2p": {"electrons_per_atom": 4.9, "centre_eV": -3.98, "lower_mark_eV": -6.8, "upper_mark_eV": -1.9}}, "shares_within_0.3_eV_of_the_valence_band_top_percent": {"Os 5d": 46, "O 2p": 43, "Mn 3d": 7, "Ra 6d": 1, "the rest": 3}, "shares_within_0.3_eV_of_the_conduction_band_bottom_percent": {"Os 5d": 47, "O 2p": 43, "Mn 3d": 6, "Ra 6d": 1, "the rest": 3}, "shares_of_the_highest_filled_state_percent": {"O 2p": 48, "Os 5d": 45, "Mn 3d": 3, "Ra 6d": 2, "the rest": 2}, "shares_of_the_lowest_empty_state_percent": {"Os 5d": 49, "O 2p": 37, "Mn 3d": 9, "Ra 6d": 1, "the rest": 4}}, "structure": {"cell": {"a": 5.2, "b": 8.799, "c": 5.881, "beta": 91.26}, "sites": [["Ra", "2a", 0, 0, 0], ["Mn", "2b", 0, 0.6713, 0.5], ["Os", "2b", 0, 0.332, 0.5], ["O", "4c", 0.1108, 0.5048, 0.6788], ["O", "4c", 0.1949, 0.8077, 0.6817], ["O", "4c", 0.2036, 0.203, 0.6843]], "relaxed_in": "r²SCAN+U (U = 1.7 eV on Mn)", "starting_structure": "a guess, made by putting other elements into another crystal's structure, with its cell estimated from like compounds, by learned potentials and a fit to DFT's volumes"}, "ground_state": {"method": "r²SCAN+U", "program": "our DFT code", "energy_above_hull_meV_per_atom": 0, "magnetic_order": "antiferromagnetic", "kind_of_order_is_decided_in_this_method": false}, "notes_on_the_results": {"notes": ["The remaining notes are on the crystal's structure and ground state.", "The crystal's relaxation began in space group P1 with 9 atoms in the primitive cell, and ended within 0.03 Å of the higher symmetry of space group C2.", "The magnetic order is undecided, since the lowest states are too close to rank with confidence.", "The gap depends on the order: in r²SCAN+U and on the same k-points, another state, with a net moment of 1.0 μB per formula unit, has a gap that is 0.13 eV narrower.", "The electrons with a U may settle in several states, and this is the lowest that a search found in this cell.", "The crystal has moments on Os, which has no U, and in our tests on such compounds the gap in r²SCAN+U was typically a third of HSE06's."]}, "run_times": {"this_property": ["Our DFT code, r²SCAN+U single point with density of states, 2 runs (18 atoms, 147 k-points, 845-point k-mesh for the density of states, spin-polarised): 3.2 to 3.7 min each on 16 vCPUs (AMD EPYC).", "Of these, the runs added for the analysis of the shells (methods run: r²SCAN+U) used 51 vCPU-minutes.", "Of these, the runs added for the analysis of the band edges (methods run: r²SCAN+U) used 59 vCPU-minutes.", "A calculation may also rest on runs that weren't added for it."]}}